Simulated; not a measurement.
{"formula": "K4TlF5", "space_group": "Immm", "property": "refractive index and optical absorption", "method": {"name": "r²SCAN by independent particles, moved to HSE06's gap, without excitons, local fields, phonons or spin–orbit coupling", "program": "dft", "known_error": "In our tests on 54 crystals with direct gaps over 1.2 eV, it missed the refractive index measured below the gap by 3% on average, while Abbe numbers were about a quarter too high, and absorption near the edge was often only half the measured."}, "notes": ["If p, d or f levels of Tl form a band edge, spin–orbit coupling mixes them, which can shrink the spread between polarisations.", "The onsets share the error of HSE06's gap. In our tests on ten halides of Tl or Pb, HSE06 without spin–orbit coupling missed the measured gap by 0.3 eV on average, either way.", "In our tests on five halides of Tl or Pb, HSE06's gap with the coupling was 0.4 to 1.0 eV narrower than the measured one.", "Coordinates of k are in the reciprocal axes of the conventional cell.", "The remaining notes are on the crystal's structure and ground state.", "Without spin–orbit coupling, the gap in r²SCAN of a halide of Tl or Pb is typically about 10% too narrow.", "With spin–orbit coupling a gap in r²SCAN is usually too narrow, so it needn't be nearer the real one than the gap without."], "caution": "Some of these results are doubtful; see the notes after them.", "values": {"refractive_index_at_long_wavelengths": 1.56, "electronic_permittivity": 2.43, "refractive_index_at_589_nm": 1.58, "refractive_index_at_589_nm_by_polarisation": {"along a": 1.59, "along b": 1.59, "along c": 1.57}, "birefringence_at_long_wavelengths": 0.021, "birefringence_at_589_nm": 0.029, "abbe_number": 33, "onset_of_direct_absorption_at_1_per_μm_eV": 4.6, "onset_above_band_gap_eV": 0.0, "onset_of_direct_absorption_at_10_per_μm_eV": 5.39, "direct_absorption_at_589_nm_per_μm": 0, "efficiency_of_an_ideal_solar_cell_0.5_μm_thick_by_direct_absorption_percent": 0.0}, "structure": {"cell": {"a": 3.786, "b": 5.372, "c": 19.069}, "sites": [["K", "4i", 0, 0, 0.2026], ["K", "4i", 0, 0, 0.399], ["Tl", "2a", 0, 0, 0], ["F", "2d", 0.5, 0, 0.5], ["F", "4j", 0.5, 0, 0.1065], ["F", "4j", 0.5, 0, 0.3011]], "relaxed_in": "r²SCAN", "starting_structure": "a calculated one, made by putting other elements into a structure from the Materials Project or the Crystallography Open Database and relaxing it with the learned potential PET-OMat"}, "ground_state": {"method": "r²SCAN", "program": "dft", "energy_above_hull_meV_per_atom": 12, "magnetic_order": "none"}, "notes_on_the_results": {"notes": ["Every transition is moved up by 0.66 eV, which makes the least direct gap 4.60 eV, as in HSE06. That is also its band gap.", "The transition across r²SCAN's least direct gap, at the zone-boundary point k = (0.5, 0.5, 0.5), is allowed: its Kane energy 2|p|²/m is 1.87 eV, as a mean over polarisations (5.6 along a, 0.00 along b and 0.00 along c).", "Some polarisation reaches 1 per μm at 4.60 eV, and at 6.03 eV all of them do, a spread of 1.43 eV. By axis, it is first reached at 4.60 eV along a, 5.36 eV along b and 6.03 eV along c.", "Up to 12 eV, the mean ε₂, smoothed by 0.1 eV, has peaks of 1.5 at 5.6 eV, 1.9 at 6.4 eV, 1.5 at 7.8 eV and 1.9 at 11.0 eV.", "Spin–orbit coupling, which is left out, narrows the least direct gap by 0.28 eV, and may move the onsets by as much."]}, "run_times": {"this_property": ["HSE06 single point with band energies (10 atoms, 25 k-points, bands at 6 k-points): 15 s on 16 vCPUs (Intel Xeon).", "r²SCAN single point with independent-particle optics (10 atoms, 96 k-points, 48-point k-mesh for the optics, 81 bands, k·p interpolation between the k-points): 42 s on 4 vCPUs (Intel Xeon).", "r²SCAN single point with independent-particle optics (10 atoms, 96 k-points, 1 k-point for the optics, 21 empty bands): 17 s on 4 vCPUs (Intel Xeon).", "Together these used 7.9 vCPU-minutes."]}}